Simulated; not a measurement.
{"formula": "La3Mg3IrAu2", "space_group": "P-62m", "property": "optical response and colour of a metal", "method": {"name": "r²SCAN", "program": "dft", "known_error": "In our tests on 21 metals, its reflectance near 633 nm missed the measured one by 4 percentage points in the median, but by 19 to 28 in copper, TiN and AuAl₂, and in an earlier test by 38 in VN."}, "notes": ["The spectrum is that of independent particles, without local fields or spin–orbit coupling. The free electrons' damping isn't calculated, but taken as 0.1 eV. The transitions between bands are smeared by 0.1 eV, and their lifetimes, which would smooth peaks and dips, are left out.", "A reflectance is a flat surface's at normal incidence, and the colour is that of its mirror reflection in daylight. They and ε are means over polarisations. The film is free-standing and has that mean ε, and the sunlight is AM1.5G. The sphere is far smaller than the wavelength, and a value for a range is a mean over photon energy.", "r²SCAN puts the filled d bands of Au too high, so any transitions from them begin too low, in a true metal by some tenths of an eV. r²SCAN misplaces the f levels of La, so the transitions from or to them are unreliable.", "The lowest plasmon is taken as the first energy at which ε₁ rises through zero with an ε₂ under 2, or under 5 if that zero is sharp. The strongest peak of energy loss can lie far higher. Over 8 eV ε₁ often grazes zero, so the plasmon can be many eV wide, and another zero could have counted. Its energy hasn't been tested against measurement."], "structure": {"cell": {"a": 7.632, "c": 4.383}, "sites": [["La", "3f", 0.3975, 0, 0], ["Mg", "3g", 0.7704, 0, 0.5], ["Ir", "1a", 0, 0, 0], ["Au", "2d", "1/3", "2/3", 0.5]], "relaxed_in": "r²SCAN", "starting_structure": "a calculated one from the Open Quantum Materials Database"}, "values": {"unscreened_plasma_energy_of_free_electrons_eV": 3.64, "least_unscreened_plasma_energy_over_polarisations_eV": 3.16, "polarisation_of_plasmon_and_onset": "along c", "lowest_plasmon_eV": 11.45, "interband_onset_eV": null, "reflectance_percent": {"450 nm": 47, "550 nm": 55, "633 nm": 65, "650 nm": 64}, "permittivity_at_633_nm": {"ε1": -9.6, "ε2": 17}, "interband_ε2": {"0.5 eV": 80, "0.75 eV": 59, "1 eV": 24, "1.25 eV": 17, "1.5 eV": 19, "2 eV": 15, "3 eV": 9.9, "5 eV": 6.8}, "plasmonic_quality_−ε1/ε2_at_633_nm": 0.58, "colour_CIELAB": {"L*": 80, "a*": 5, "b*": 9, "C*": 11}, "sunlight_absorbed_by_an_opaque_piece_percent": 39, "daylight_through_a_10_nm_film_percent": 36, "width_of_hyperbolic_range_eV": 0.0, "absorption_of_a_small_sphere_in_water_um2_per_um3": {"400 to 700 nm": 23, "700 to 1350 nm": 6.3}, "mean_interband_ε2_from_800_to_2500_nm": 37}, "ground_state": {"method": "r²SCAN", "program": "dft", "energy_above_hull_meV_per_atom": 26, "magnetic_order": "none"}, "notes_on_the_results": {"notes": ["The free electrons' plasma energy is 3.64 eV (3.2 across c and 4.4 along c). The plasmon is given for light polarised along c, where the crystal conducts best. That polarisation's ε₁ first rises through zero at 3.38 eV, but with an ε₂ of 5.2 that is too damped to count as a plasmon. The lowest zero that is sharp, or has little loss, is the plasmon at 11.45 eV.", "Up to 8 eV, the mean ε₂ of the transitions between bands has local peaks of 22 at 1.7 eV and 7.1 at 5.2 eV. For light polarised along c, the ε₂ of the transitions between bands is already over 1 at 0.3 eV, the lowest energy that is looked at, so no onset is given. A clear window, in which it stays under 1 just above the plasmon, is looked for only where the plasmon lies under 5 eV.", "At 633 nm, depending on the polarisation, it reflects 63% across c and 67% along c, a contrast of 3 points by the unrounded values.", "Between 0.5 and 5 eV, a small sphere of it in water absorbs with its most prominent peak at 4.16 eV, where its cross-section for each volume is 74 μm² per μm³ and ε is −1.8 + 4.6i for the polarisation that absorbs most. The sphere's plasmon needs ε₁ near −3.5 and a small ε₂.", "From 4.03 eV to 4.35 eV, ε₁ is negative for one polarisation and positive for another, and that is the widest of several such stretches. But to count as hyperbolic it has to be larger in size than ε₂ in both, and no such range is 0.05 eV wide. Within that stretch it comes nearest at 4.23 eV, where ε is −1.3 + 4.2i across c and 1.5 + 4.7i along c."]}, "run_times": {"this_property": ["r²SCAN single point with independent-particle optics (9 atoms, 360 k-points, 165 bands, k·p interpolation between the k-points): 2.9 min on 4 vCPUs (Intel Xeon)."]}}